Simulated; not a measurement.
{"formula": "Cd2TeS", "space_group": "P-4m2", "property": "spin–orbit splittings at the band edges", "method": {"name": "r²SCAN with spin–orbit coupling", "program": "dft", "known_error": "In our tests on 11 semiconductors with no atom heavier than tellurium, r²SCAN's split-off energies were typically 5% under the measured ones (in Carrier and Wei, arXiv:cond-mat/0403409), while its gaps are usually too narrow, and its spin splittings have had only one test against measurement (Sakano et al., arXiv:1205.3005)."}, "notes": ["The bands, and so the gap, were made self-consistent with spin–orbit coupling, with no atom moved.", "The remaining notes are on the crystal's structure and ground state.", "Without spin–orbit coupling, a narrow gap in r²SCAN+rVV10 of a compound of Sb, Te, Hg or Tl can be too wide as well as too narrow.", "With spin–orbit coupling a gap in r²SCAN+rVV10 is usually too narrow, so it needn't be nearer the real one than the gap without."], "caution": "The crystal's structure or ground state is in some doubt; see the notes after the results.", "structure": {"cell": {"a": 4.388, "c": 6.136}, "sites": [["Cd", "2g", 0, 0.5, 0.2806], ["Te", "1a", 0, 0, 0], ["S", "1c", 0.5, 0.5, 0.5]], "relaxed_in": "r²SCAN+rVV10", "starting_structure": "a calculated one from the Open Quantum Materials Database"}, "values": {"r²SCAN_gap_without_the_coupling_eV": 0.96, "r²SCAN_gap_with_the_coupling_eV": 0.76, "valence_top_at": "Γ", "conduction_bottom_at": "Γ", "valence_split_off_energy_eV": 0.52, "valence_spin_splitting_meV": 0, "valence_spin_splitting_coefficient_α_eV_Å": "under 0.05", "conduction_spin_splitting_meV": 0, "conduction_spin_splitting_coefficient_α_eV_Å": "under 0.05"}, "ground_state": {"method": "r²SCAN+rVV10", "program": "dft", "energy_above_hull_meV_per_atom": 39, "magnetic_order": "none"}, "notes_on_the_results": {"notes": ["Without the coupling, the valence edge at Γ has three levels within 232 meV. With it, the second pair of levels there lies 201 meV lower than the first, and the third 651 meV lower. That fits one threefold level which the crystal field has split, with a split-off energy of 516 meV, though the levels' orbitals weren't examined.", "Without the coupling, the conduction edge isn't a threefold level that lies clear of the other bands, so it gets no split-off energy.", "Spins at the valence edge: the band's two branches lie within 1 meV of each other. Near Γ they have no splitting that is linear in k, or one with a coefficient under 0.05 eV Å.", "Spins at the conduction edge: the band's two branches lie within 1 meV of each other. Near Γ they have no splitting that is linear in k, or one with a coefficient under 0.05 eV Å.", "The remaining notes are on the crystal's structure and ground state.", "Another structure of this formula, one from Alexandria in space group I-42d, lies 19 meV per atom below the crystal."]}, "run_times": {"this_property": ["r²SCAN single point, 2 runs (4 atoms): 5 s (72 k-points) and 9 s (300 k-points) on 4 vCPUs (AMD EPYC).", "r²SCAN single point with band energies, 2 runs (4 atoms, 245 k-points): 7 s (bands at 3 k-points) and 11 s (bands at 100 k-points) on 4 vCPUs (AMD EPYC).", "r²SCAN+SOC single point with band energies (4 atoms, 108 k-points, with a search for the band edges over many further k-points): 9 s on 16 vCPUs (Intel Xeon).", "Together these used 4.5 vCPU-minutes."]}}